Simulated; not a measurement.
{"material": "amorphous Ti₀.₇Zr₀.₃O₂ on InSb", "family": "amorphous insulators on silicon, germanium and other cubic channels", "design": {"channel": "InSb", "host": "Ti", "guest": "Zr", "share": 0.3, "nitrogen": 0}, "what": "band alignment of amorphous Ti₀.₇Zr₀.₃O₂ and InSb(001), as the mean of 10 stacks", "method": "A stack is periodic, with two abrupt interfaces on InSb(001), and has no native oxide, interlayer or hydrogen. No fixed charge is added. Both of the channel's faces end in In. The insulator has just enough extra anions to take the electrons of the faces' cut bonds. The insulator was melted and quenched between the faces by the learned potential PET-MAD, with every mass set to 25 u, under restraints that keep the channel whole, its back bonds free of anions, the anions apart and the film unpolarised. Then r²SCAN relaxed it for up to about eight steps at one k-point, with the channel's inner planes held, and lined up the two sides by the potentials at their atoms. The insulator's edges are medians over 6 cells of the glass alone, which PET-MAD quenched and r²SCAN relaxed. They are from PBE0 with 1/ε∞ of exact exchange, in one snapshot of PET-MAD's zero-point and 300 K vibrations. The channel's edges are HSE06's at r²SCAN's lattice, with the valence edge raised as spin–orbit coupling raises r²SCAN's. The code is our DFT code, but for the channel's lattice and spin–orbit shift and the glass's ε∞, which are VASP's. VASP is version 6.6.1, in our patched build r9 for the channel, and our patched build r10 for the permittivity. Stacks and cells of the glass are tested by their structures, with limits of our own, and those that fail are left out of the means. A stack fails if no chain of bonds leads through its insulator, if it holds a molecule of N₂, or if it partly crystallised. A cell of the glass fails for either of the last two reasons, and also counts as partly crystallised if neighbouring cations' bond-order vectors q₆ overlap by over 0.5 on average. One with a bond between two anions is also run in r²SCAN on 2×2×2 k-points, and fails unless it has a gap of at least 0.5 eV there. Any that fail several tests are counted under only one. The method's own check against measurements was made without these tests. In 4 of the 6 cells of the glass that count, the conduction edge passes over a different number of empty levels in the snapshot than at rest, so its shift with the vibrations is partly a change of level. PET-MAD gives forces in two ways, as the gradient of its energy and by a quicker direct prediction, which needn't agree with it. The glass alone was quenched with the gradient. The stacks, and the glasses in the method's own check against measurements, were quenched with the direct forces. On average, the middles of the stacks' films are 95% as dense as the glass. The optical permittivity is from r²SCAN in VASP.", "check_against_measurements": {"summary": "This method failed its check, against internal photoemission from one group on 12 channels and photoemission from seven groups on silicon. Between channels, a change in the insulator's conduction edge over the channel's valence edge was 0.68 eV off (root mean square), where 0.5 was allowed and predicting no change gives 0.70. A change of insulator was 0.69 eV off for electrons, against 0.64, and 0.87 for holes, against 0.92. Without silica, both were about twice as far off as predicting no change. Against internal photoemission, the conduction edges of insulators other than silica lay 0.5 eV too low on silicon, on average, and 0.5 eV too high on germanium. Barriers for holes were 0.7 eV too high on average, and Al₂O₃'s and HfO₂'s on silicon 0.9 to 2.3 eV too high. Nine of the alloy channels weren't compared, SiGe among them. The channel's gap, which the barrier for electrons subtracts, is unchecked, as are the density, the permittivity and the bonds.", "properties": {}}, "caveats": ["The potential feels no long-range field, and it sets where the ions near the interface end up, and so the interface's dipole. Melting eight pairs again in r²SCAN moved their mean barriers by up to 0.7 eV, and the standard errors leave that out.", "A stack has a gap if r²SCAN gives it over 0.3 eV at its one k-point. The others are averaged in, and the mean is unsound if they are the majority.", "By our own rule, a cell is partly crystallised if its cations' strongest Bragg peak is over half a perfect crystal's. Glassy ones have 0.15 to 0.4 of it, and some lie between.", "The hybrid's gaps of these glasses can miss those of real films by about 2 eV either way. Silica's is 9.9 eV against a measured 8.9 (Afanas'ev and Stesmans, 2000)."], "caution": "Some of these results are doubtful; see the notes after them.", "percent_of_stacks_with_a_gap": 100.0, "channel_gap_ev": 0.017, "values": {"electron_barrier_ev": 2.017, "hole_barrier_ev": 2.845, "insulator_gap_ev": 4.879, "density_g_cm3": 3.788, "optical_permittivity": 4.519}, "standard_errors_of_sampling": {"electron_barrier_ev": 0.076, "hole_barrier_ev": 0.096, "insulator_gap_ev": 0.103, "density_g_cm3": 0.069, "optical_permittivity": 0.075}, "standard_deviation_between_stacks_ev": 0.208, "with_the_glass_edges_from": {"r2scan": {"electron_barrier_ev": 1.274, "hole_barrier_ev": 2.157}, "hse06": {"electron_barrier_ev": 1.757, "hole_barrier_ev": 2.824}, "dielectric_dependent_pbe0_at_rest": {"electron_barrier_ev": 2.044, "hole_barrier_ev": 3.049}}, "tests_of_the_structures": {"stacks": {"calculated": 10, "passed": 10}, "cells_of_the_glass": {"calculated": 6, "passed": 6}}, "definitions": "The barrier for holes is the channel's valence edge less the insulator's, and that for electrons is the insulator's conduction edge less the channel's. By our own rule, the glass's valence edge passes over one filled level for every 20 anions, which in oxides usually puts it 0.2 to 0.7 eV under the highest, and with nitrogen can put it further. Its conduction edge passes over up to as many empty levels that are spread over fewer than ten atoms.", "notes_on_the_results": {"caveats": ["The channel has next to no gap in this calculation, and any that the real one has would lower the barrier for electrons."]}, "run_times": ["r²SCAN and HSE06 on the channel's crystal in our DFT code (8 atoms): 59 s on 16 vCPUs (AMD EPYC).", "melt and quench of the insulator on the channel with PET-MAD, 10 runs (280 atoms): 704 to 1,795 s each on 16 vCPUs (AMD EPYC, Intel Xeon).", "r²SCAN relaxation of the stack in our DFT code, 10 runs (280 atoms): 520 to 1,138 s each on 16 vCPUs (AMD EPYC, Intel Xeon).", "melt, quench and vibrations of the glass with PET-MAD, on its energy's gradient, 6 runs (102 atoms): 3,363 to 4,327 s each on 4 vCPUs (AMD EPYC).", "r²SCAN relaxation of the glass in our DFT code, 6 runs (102 atoms): 132 to 402 s each on 16 vCPUs (AMD EPYC).", "levels of the glass in our DFT code, once with HSE06 and twice with dielectric-dependent PBE0, 6 runs (102 atoms): 235 to 548 s each on 16 vCPUs (AMD EPYC)."]}